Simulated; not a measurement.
{"formula": "Sr8Ca", "space_group": "I4/mmm", "property": "plasma frequency and Fermi velocity", "method": {"name": "r²SCAN", "program": "The DFT code and BoltzTraP2 26.3.1", "known_error": "In our tests on 28 metals, its plasma frequencies missed the measured ones by 13% in the median and were mostly too high, most of all in the magnets Fe and FeSn, at 1.7 and 2.6 times the measured."}, "notes": ["BoltzTraP2 interpolated the bands from 780 irreducible k-points. The sums over the Fermi surface are at 300 K, without spin–orbit coupling. The plasma frequency is Drude's, unscreened. All electrons are taken to have one mean free path λ, which isn't calculated. Correlations that make electrons heavier are left out.", "These are the figures of the magnetic order that is given, and can change much with that order."], "caution": "The crystal's structure or ground state is in some doubt; see the notes after the results.", "structure": {"cell": {"a": 12.878, "c": 6.01}, "sites": [["Sr", "8h", 0.336, 0.336, 0], ["Sr", "8i", 0.3305, 0, 0], ["Ca", "2a", 0, 0, 0]], "relaxed_in": "r²SCAN", "starting_structure": "a calculated one from the Alexandria database"}, "values": {"plasma_frequency_eV": 3.08, "rms_fermi_velocity_1e5_m_per_s": 5.46, "resistivity_times_mean_free_path_1e-16_ohm_m2": 29.3, "lowest_plasma_frequency_eV": 3.05, "highest_plasma_frequency_eV": 3.13, "resistivity_times_mean_free_path_along_best_axis_1e-16_ohm_m2": 28.4, "resistivity_times_mean_free_path_along_worst_axis_1e-16_ohm_m2": 29.9}, "ground_state": {"method": "r²SCAN", "program": "dft", "energy_above_hull_meV_per_atom": 10, "magnetic_order": "ferromagnetic", "kind_of_order_is_decided_in_this_method": false}, "notes_on_the_results": {"notes": ["The plasma frequency is 3.05 eV in the ab plane and 3.13 along c, with a root mean square of 3.08.", "The resistivity times λ is 29.9 × 10⁻¹⁶ Ω m² in the ab plane and 28.4 along c, with a harmonic mean of 29.3.", "The mean plasma frequency is 2.31 eV for the majority spin and 2.03 eV for the minority spin, which add in squares. In these sums the two spins have 0.31 and 0.36 states per eV and atom, with root-mean-square velocities of 6.02 and 4.92 × 10⁵ m/s. With one relaxation time, the current's spin polarisation is 13%, in favour of the majority spin.", "The remaining notes are on the crystal's structure and ground state.", "The magnetic order is undecided, since a rougher run with opposed spins, which are slight within the atomic spheres, ended near or below parallel spins and wasn't followed up. DFT often gives a metal weak moments that the real one lacks, so this one's may not be real."]}, "run_times": {"this_property": ["r²SCAN single point with band energies, 9 runs (9 atoms, 180 k-points, spin-polarised): from 30 s (bands at 48 k-points) to 78 s (bands at 780 k-points) on 16 vCPUs (AMD EPYC), summing to 7.8 min.", "BoltzTraP2, band interpolation and Boltzmann transport, 5 runs (9 atoms, 20 bands): from 5 s (26 irreducible k-points) to 12 s (780 irreducible k-points) on 4 vCPUs (AMD EPYC), summing to 36 s.", "Together these used 2.1 vCPU-hours."]}}